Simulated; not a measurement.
{"formula": "Cs2CeI6", "space_group": "Fm-3m", "property": "orbital make-up of the electronic states", "method": {"name": "r²SCAN+rVV10, with Löwdin's projections of the states", "program": "our DFT code", "known_error": "In our tests on 61 crystals, our DFT code and VASP agreed within 0.05 eV on a centre and 1 point on a share nine times in ten, but another choice of orbitals often changes a share by 10 to 60% of itself, and typically moves a centre by 0.1 eV, or by 0.3 for an early metal's d and 0.7 for a metal's p."}, "notes": ["Our DFT code projects the states on free atoms' orbitals, made orthogonal by Löwdin's method, and our own script averages over energy, so counts and shares are approximate.", "A shell's centre is the mean energy of the middle 80% of its filled states, over all its element's atoms, and its marks are the means around their 10% and 90% points. Its count includes its share of the bonds, so a formally empty shell has one too.", "Energies are from the valence-band top, and states are counted down to −12 eV, or −17 for Cs 5p, Ce 5d and I 5p. A shell may have gaps between its marks, so its centre is a mean and needn't be a level. Weight in a distant band can pull a mark far out, and the centre too.", "The shares of the highest filled and the lowest empty state are means over any states that are degenerate with them. Those within 0.3 eV can differ, since a flatter band nearby can outweigh that state.", "The rest of the states lies in shells that aren't named, such as most elements' outer s, or in no orbital, as between the atoms. Most metals' empty p shells aren't projected on, so their neighbours' counts and shares take in part of that weight.", "The empty d shell of Cs isn't projected on, so the other atoms' shares take in part of that weight.", "The d shell of Ce is wide enough to take in part of the neighbours' states, so its weight in the filled states can be too high.", "These states are calculated without spin–orbit coupling, which would split Ce 4f, Cs 5p and I 5p.", "The remaining notes are on the crystal's structure and ground state.", "r²SCAN leaves the 4f electron of trivalent Ce at the Fermi level, which can make an insulator a metal. A partly filled 4f shell has several states in r²SCAN, and a calculation can end in one that is up to 0.1 eV per atom above the lowest.", "With spin–orbit coupling a gap in r²SCAN+rVV10 is usually too narrow, so it needn't be nearer the real one than the gap without."], "caution": "The crystal's structure or ground state is in some doubt; see the notes after the results.", "structure": {"cell": {"a": 11.815}, "sites": [["Cs", "8c", 0.25, 0.25, 0.25], ["Ce", "4a", 0, 0, 0], ["I", "24e", 0.2544, 0, 0]], "relaxed_in": "r²SCAN+rVV10", "starting_structure": "a calculated one, made by putting other elements into a structure from the Materials Project or the Crystallography Open Database and relaxing it with the learned potential PET-OMat"}, "values": {"filled_shells": {"Cs 5p": {"electrons_per_atom": 6.0, "centre_eV": -7.5, "lower_mark_eV": -7.5, "upper_mark_eV": -7.5}, "Ce 5d": {"electrons_per_atom": 2.2, "centre_eV": null, "lower_mark_eV": null, "upper_mark_eV": -1.1}, "Ce 4f": {"electrons_per_atom": 1.1, "centre_eV": -0.66, "lower_mark_eV": -1.3, "upper_mark_eV": -0.4}, "I 5p": {"electrons_per_atom": 5.3, "centre_eV": -1.28, "lower_mark_eV": -2.3, "upper_mark_eV": -0.4}}, "shares_within_0.3_eV_of_the_valence_band_top_percent": {"I 5p": 98, "Ce 4f": 1, "the rest": 1}, "shares_within_0.3_eV_of_the_conduction_band_bottom_percent": {"Ce 4f": 96, "I 5p": 4}, "shares_of_the_highest_filled_state_percent": {"I 5p": 100}, "shares_of_the_lowest_empty_state_percent": {"Ce 4f": 100}}, "ground_state": {"method": "r²SCAN+rVV10", "program": "our DFT code", "energy_above_hull_meV_per_atom": 0, "magnetic_order": "none"}, "notes_on_the_results": {"notes": ["Part of Ce 5d lies far down, among the s bands, which pull its lower mark down to −10.7 eV, and can pull its centre too, which comes out at −2.65 eV, so neither is given as a value.", "The highest energy at which Cs 5p holds most of the states is −7.42 eV, and the next band begins 4.45 eV above that.", "The remaining notes are on the crystal's structure and ground state.", "At its size, the gap in r²SCAN+rVV10 is typically 20 to 40% too narrow, by our tests, and can be under half the real one.", "Its Ce comes out tetravalent, with no moment, which is doubtful in a compound without N, O, F or Cl: in our tests Ce was trivalent in all 30 such compounds that had a gap and a measured structure, though most of their formulas ask for that. So the real crystal, if it exists, may have moments on Ce, and then a narrower gap or none, whatever the method's usual error."]}, "run_times": {"this_property": ["Our DFT code, r²SCAN+rVV10 single point with density of states (9 atoms, 5×5×5 k-mesh, 8×8×8 k-mesh for the density of states): 20 s on 16 vCPUs (Intel Xeon)."]}}